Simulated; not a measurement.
{"formula": "Rb2GaF5", "space_group": "P4/mmm", "property": "band gap", "method": {"name": "HSE06, without phonons or spin–orbit coupling, but for the values that name the coupling", "program": "dft"}, "caution": "The crystal's structure or ground state is in some doubt; see the notes after the results.", "structure": {"cell": {"a": 6.188, "c": 3.912}, "sites": [["Rb", "2e", 0, 0.5, 0.5], ["Ga", "1a", 0, 0, 0], ["F", "1b", 0, 0, 0.5], ["F", "4j", 0.2136, 0.2136, 0]], "relaxed_in": "r²SCAN", "starting_structure": "a calculated one, made by putting other elements into a structure from the Materials Project or the Crystallography Open Database and relaxing it with the learned potential PET-OMat"}, "values": {"band_gap_eV": 7.95, "gap_type": "indirect", "valence_top_at": "Z", "conduction_bottom_at": "Γ", "least_direct_gap_eV": 7.98, "least_direct_gap_at": "Γ", "band_gap_with_spin_orbit_eV": 7.95}, "ground_state": {"method": "r²SCAN", "program": "dft", "energy_above_hull_meV_per_atom": 8, "band_gap_eV": 6.66, "magnetic_order": "none"}, "notes_on_the_results": {"notes": ["Spin–orbit coupling doesn't change the gap in r²SCAN on this structure, and so is taken not to change HSE06's.", "The remaining notes are on the crystal's structure and ground state.", "The crystal lies 8 meV per atom above another structure of this formula, one built by analogy with a form of Rb₂CrF₅, in space group Pnma."], "on_the_method": {"known_error": "In our tests on 19 halides to which it gave over 6 eV, HSE06 was 2 eV narrower than the measured gap on average."}}, "run_times": {"this_property": ["HSE06 single point with band energies (8 atoms, 45 k-points, bands at 5 k-points): 9 s on 16 vCPUs (AMD EPYC).", "r²SCAN+SOC single point with band energies (8 atoms, 72 k-points, with a search for the band edges over many further k-points): 5 s on 16 vCPUs (AMD EPYC).", "Together these used 3.7 vCPU-minutes.", "Of these, the runs added for a study of the band edges with spin–orbit coupling (methods run: r²SCAN+SOC) used 80 vCPU-seconds.", "A calculation may also rest on runs that weren't added for it."]}}